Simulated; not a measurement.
{"material": "amorphous Si₄₀Al₃₃Hf₂₇ oxide", "family": "amorphous high-κ oxides", "design": {"base": "Al", "second": "Si", "second_percent": 40, "third": "Hf", "third_percent": 27, "fourth": null, "fourth_percent": 0, "nitrogen": 0}, "nominal_atomic_percent": {"Al": 11.64, "Hf": 9.52, "O": 64.73, "Si": 14.11}, "method": "The learned potential PET-MAD-S 1.6 cooled 6 melts of about 101 atoms (starting temperature 3800 to 4500 K) at 84 to 99 K/ps, with its pressure corrected to DFT's, to 45% of their starting temperature, and then to 300 K in a few ps. r²SCAN+rVV10 then relaxed each glass's atoms and volume at 0 K. Springs kept the hot anions from pairing. So fast a quench leaves more disorder than a real glass has, and the composition may really crystallise or unmix. VASP then calculated the cells in r²SCAN+rVV10 at one k-point, without spin. A cell counts as relaxed if no force is over 0.15 eV/Å. A learned potential proposes how the ions follow a strain or a field, and directions in which it slides are pinned. That can leave one cell's modulus a fifth too high. The moduli are Voigt's averages, an upper bound. Neighbours are counted within 1.32 times the cation's usual distance to its three nearest anions, and their means are over the cations. The mean bond length averages each kind of bond's median. The formation energy is from the elements' crystals and molecules, whose runs had their own cutoff and k-meshes, with no correction. The electrons' responses are plain r²SCAN's. The spectrum is of independent electrons on a finer mesh, with the empty bands raised by HSE06's shift. Tauc's line is fitted where α is 30,000 to 200,000 per cm, and no gap is given where it ends well below the cells' lowest transitions. The index is at 633 nm, from ε∞ in a finite field, with that spectrum's dispersion.", "check_against_measurements": {"summary": "Against measurements on dense films and bulk glasses of oxides and oxynitrides, this method's mean error, and its root-mean-square error in a change, were: density 1% low and 5% (45 cases); Young's modulus 18% low and 21% (29 cases); index 1% high and 3% (34 cases); dielectric constant κ 3% low and 37% (76 cases); Tauc gap 13% low and 23% (31 cases, and 1 with no value). Over amorphous materials of all sorts, they were 1% high and 2% for 50 bond lengths, and 1% high and 13% for 53 coordination numbers. No formation energy or thermal conductivity was compared.", "properties": {"density": {"bar": "met", "least_change_taken_as_resolved": "12%"}, "Young's modulus": {"bar": "missed, with an error in a change of 21% (23% among films), against a bar of 11% and 64% for predicting no change", "least_change_taken_as_resolved": "26%"}, "refractive index": {"bar": "missed, with an error in a change of 4.1% among films, against a bar of 3.5% and 19% for predicting no change", "least_change_taken_as_resolved": "7%"}, "dielectric constant κ": {"bar": "missed, with an error in a change of 37% (45% among films), against a bar of 15% and 90% for predicting no change", "least_change_taken_as_resolved": "57%"}, "Tauc gap": {"bar": "missed, with an error in a change of 23%, against a bar of 9% and 39% for predicting no change", "least_change_taken_as_resolved": "26%"}, "mean bond length": {"bar": "missed, with an error in a change of 2.7% among films, against a bar of 2% and 22% for predicting no change", "least_change_taken_as_resolved": "4%"}, "mean coordination number": {"bar": "missed, with an error in a change of 13% (15% among films), against a bar of 10% and 69% for predicting no change", "least_change_taken_as_resolved": "17%"}}}, "density_g_per_cm3": {"mean": 4.471, "standard_error": 0.118, "cells": 6}, "youngs_modulus_gpa": {"mean": 107.105, "standard_error": 6.513, "cells": 6}, "refractive_index": {"mean": 1.684, "standard_error": 0.02, "cells": 4}, "static_dielectric_constant": {"mean": 7.72, "standard_error": 0.49, "cells": 4}, "tauc_gap_ev": {"mean": 6.055, "standard_error": 0.052, "cells": 4}, "mean_coordination": {"mean": 4.732, "standard_error": 0.055, "cells": 6}, "mean_bond_length_angstrom": {"mean": 1.844, "standard_error": 0.007, "cells": 6}, "formation_energy_ev_per_atom": {"mean": -3.217, "standard_error": 0.005, "cells": 6}, "reuss_lower_bound_on_youngs_modulus_gpa": 101.362, "neighbours": {"Al": {"O": {"number": 4.443, "median_distance_angstrom": 1.796}}, "Hf": {"O": {"number": 6.103, "median_distance_angstrom": 2.097}}, "O": {"Al": {"number": 0.795, "median_distance_angstrom": 1.796}, "Hf": {"number": 0.905, "median_distance_angstrom": 2.097}, "Si": {"number": 0.877, "median_distance_angstrom": 1.626}}, "Si": {"O": {"number": 4.035, "median_distance_angstrom": 1.626}}}, "spectrum": {"note": "Near and below the gap it includes the defect states that so fast a quench leaves.", "photon_energy_ev": [5.1, 5.6, 6.1, 6.6, 7.1, 7.6, 8.1, 8.6, 9.1], "epsilon_2": [0.0, 0.001, 0.028, 0.185, 0.58, 1.164, 1.789, 2.048, 2.195]}, "notes_on_the_results": {"remarks": ["HSE06's highest filled and lowest empty levels at Γ, which may be a defect's, lie 5.58, 5.80, 5.66, 5.89 eV apart in the cells. It puts the six levels on each side of the gap 1.18 eV further apart, on average, than r²SCAN does.", "Tauc's line is fitted to the cells' mean r²SCAN spectrum of independent electrons, raised by that much, where α is 30,000 to 200,000 cm⁻¹. α first reaches 10,000 cm⁻¹ at 6.30 eV and 100,000 cm⁻¹ at 7.10 eV.", "The cells' own indices are 1.671, 1.633, 1.723, 1.705, and those cells' mean density is 4.358 g/cm³."]}, "run_times": ["melt and quench on the learned potential PET-MAD-S 1.6 (with VASP's single points, to correct its pressure), 6 runs (97 to 102 atoms): 4,278 to 4,671 s each on 4 vCPUs (AMD EPYC).", "r²SCAN+rVV10 relaxation in VASP, 6 runs (97 to 102 atoms): 226 to 598 s each on 16 vCPUs (AMD EPYC, Intel Xeon).", "r²SCAN response to a field in VASP, 4 runs (99 to 102 atoms): 719 to 2,348 s each on 16 vCPUs (AMD EPYC, Intel Xeon).", "r²SCAN+rVV10 force constants in VASP, 4 runs (99 to 102 atoms): 577 to 912 s each on 16 vCPUs (AMD EPYC).", "r²SCAN+rVV10 elastic constants in VASP, 6 runs (97 to 102 atoms): 557 to 1,780 s each on 16 vCPUs (AMD EPYC, Intel Xeon).", "HSE06 levels in VASP, 4 runs (99 to 102 atoms): 119 to 244 s each on 16 vCPUs (AMD EPYC, Intel Xeon).", "r²SCAN optical spectrum in VASP, 4 runs (99 to 102 atoms): 475 to 1,101 s each on 16 vCPUs (AMD EPYC, Intel Xeon)."]}